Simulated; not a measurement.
{"formula": "VF4", "space_group": "Pmna", "property": "orbital make-up of the electronic states", "method": {"name": "r²SCAN+U+rVV10 (U = 1 eV on V), with Löwdin's projections of the states", "program": "our DFT code", "known_error": "In our tests on eleven compounds of Cr to Ni, VASP's U, which acts on other orbitals than our DFT code's, gave the d states 1 to 9 points more of the valence edge, in one made the lowest empty state another band's, and moved the d states' centre up by up to 0.4 eV and the anion's p down by up to 0.6 in the five where those were compared, while another choice of orbitals often changes a share by 10 to 60% of itself."}, "notes": ["Our DFT code projects the states on free atoms' orbitals, made orthogonal by Löwdin's method, and our own script averages over energy, so counts and shares are approximate.", "A shell's centre is the mean energy of the middle 80% of its filled states, over all its element's atoms, and its marks are the means around their 10% and 90% points. Its count includes its share of the bonds, so a formally empty shell has one too.", "What a shell has below the lowest energy that is counted, as in the 2s bands of N, O and F, is left out, so its count can be short.", "Energies are from the valence-band top, and states are counted down to −12 eV. A shell may have gaps between its marks, so its centre is a mean and needn't be a level. Weight in a distant band can pull a mark far out, and the centre too.", "The U lowers the filled states of the shell that it acts on and raises the empty ones, so these figures depend on its size.", "The shares of the highest filled and the lowest empty state are means over any states that are degenerate with them. Those within 0.3 eV can differ, since a flatter band nearby can outweigh that state.", "The rest of the states lies in shells that aren't named, such as most elements' outer s, or in no orbital, as between the atoms. Most metals' empty p shells aren't projected on, so their neighbours' counts and shares take in part of that weight.", "The remaining notes are on the crystal's structure and ground state.", "In our tests on five chlorides and bromides, the gap in r²SCAN with a U was up to 1.5 eV too narrow. We have tested no fluoride, whose gap may be several eV too narrow.", "r²SCAN+U+rVV10 can choose the wrong magnetic order, or give one to a crystal that really has none.", "A U can give moments to a compound with one d electron that really has none, as it does the metal SrVO₃, and VO₂, whose ions really pair."], "caution": "The crystal's structure or ground state is in some doubt; see the notes after the results.", "values": {"filled_shells": {"V 3d": {"electrons_per_atom": 2.7, "centre_eV": -3.66, "lower_mark_eV": -5.9, "upper_mark_eV": -0.1}, "F 2p": {"electrons_per_atom": 5.5, "centre_eV": -3.79, "lower_mark_eV": -5.6, "upper_mark_eV": -2.5}}, "shares_within_0.3_eV_of_the_valence_band_top_percent": {"V 3d": 75, "F 2p": 24, "the rest": 2}, "shares_within_0.3_eV_of_the_conduction_band_bottom_percent": {"V 3d": 77, "F 2p": 21, "the rest": 2}, "shares_of_the_highest_filled_state_percent": {"V 3d": 73, "F 2p": 25, "the rest": 2}, "shares_of_the_lowest_empty_state_percent": {"V 3d": 78, "F 2p": 20, "the rest": 2}}, "structure": {"cell": {"a": 5.511, "b": 4.808, "c": 4.572}, "sites": [["V", "2a", 0, 0, 0], ["F", "4g", 0.25, 0.1498, 0.25], ["F", "4h", 0, 0.3004, 0.7922]], "relaxed_in": "r²SCAN+U+rVV10 (U = 1 eV on V)", "starting_structure": "a calculated one from the Materials Project"}, "ground_state": {"method": "r²SCAN+U+rVV10", "program": "our DFT code", "energy_above_hull_meV_per_atom": 11, "magnetic_order": "antiferromagnetic"}, "notes_on_the_results": {"notes": ["The remaining notes are on the crystal's structure and ground state.", "The crystal lies 11 meV per atom above another structure of this formula, a measured one (COD 1539645) in space group P2_1/c.", "The electrons with a U may settle in several states, and this is the lowest that a search found in this cell."]}, "run_times": {"this_property": ["Our DFT code, r²SCAN+U+rVV10 single point with density of states (10 atoms, 150 k-points, 1,440-point k-mesh for the density of states, spin-polarised): 36 s on 16 vCPUs (AMD EPYC)."]}}